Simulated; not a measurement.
{"formula": "Sr(SH)Br", "space_group": "P6_3mc", "property": "spin–orbit splittings at the band edges", "method": {"name": "r²SCAN with spin–orbit coupling", "program": "dft", "known_error": "In our tests on 11 semiconductors with no atom heavier than tellurium, r²SCAN's split-off energies were typically 5% under the measured ones (in Carrier and Wei, arXiv:cond-mat/0403409), while its gaps are usually too narrow, and its spin splittings have had only one test against measurement (Sakano et al., arXiv:1205.3005)."}, "notes": ["The bands, and so the gap, were made self-consistent with spin–orbit coupling, with no atom moved.", "The remaining notes are on the crystal's structure and ground state.", "The gap in r²SCAN+rVV10 is typically 20 to 30% too narrow, by our tests."], "caution": "The crystal's structure or ground state is in some doubt; see the notes after the results.", "values": {"r²SCAN_gap_without_the_coupling_eV": 4.31, "r²SCAN_gap_with_the_coupling_eV": 4.3, "valence_top_at": "H", "conduction_bottom_at": "M", "valence_spin_splitting_meV": 0, "conduction_spin_splitting_meV": 0, "conduction_spin_splitting_coefficient_α_eV_Å": "under 0.05"}, "structure": {"cell": {"a": 4.869, "c": 10.087}, "sites": [["Sr", "2b", "1/3", "2/3", 0], ["H", "2a", 0, 0, 0.2164], ["S", "2a", 0, 0, 0.0837], ["Br", "2b", "1/3", "2/3", 0.3325]], "relaxed_in": "r²SCAN+rVV10", "starting_structure": "a calculated one, made by putting other elements into a structure from the Materials Project or the Crystallography Open Database and relaxing it with the learned potential PET-OMat"}, "ground_state": {"method": "r²SCAN+rVV10", "program": "dft", "energy_above_hull_meV_per_atom": 38, "magnetic_order": "none"}, "notes_on_the_results": {"notes": ["Without the coupling, neither edge is a threefold level that lies clear of the other bands, so no split-off energy is given.", "Spins at the valence edge: the band's two branches lie within 1 meV of each other. The edge is a valley away from the k-points at which time reversal makes them meet, so it has no linear coefficient. Of such points the band comes nearest to the edge at M, 64 meV lower, near which its branches part by 2αk, with α of 0.15 eV Å along [0 1 0], 0.10 along [2 1 0], and next to nothing at right angles to both.", "Spins at the conduction edge: the band's two branches lie within 1 meV of each other. Near M they have no splitting that is linear in k, or one with a coefficient under 0.05 eV Å. The fit gives about 0.011, which is too small to be resolved here.", "The remaining notes are on the crystal's structure and ground state.", "The crystal's relaxation moved far from the starting structure.", "The crystal's strongest bonds, judged by their lengths, formed layers before its relaxation, and now form a three-dimensional network."]}, "run_times": {"this_property": ["r²SCAN single point, 2 runs (8 atoms): 5 s (75 k-points) and 7 s (256 k-points) on 4 vCPUs (Intel Xeon).", "r²SCAN single point with band energies, 3 runs (8 atoms, 75 k-points): from 3 s (bands at 10 k-points) to 17 s (bands at 46 k-points) on 4 vCPUs, summing to 24 s.", "r²SCAN+SOC single point with band energies (8 atoms, 75 k-points, with a search for the band edges over many further k-points): 14 s on 16 vCPUs (Intel Xeon).", "Together these used 6.1 vCPU-minutes."]}}